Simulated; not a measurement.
{"formula": "Ca2ScHfBi4", "space_group": "P2/m", "property": "relaxed structure and formation energy", "method": {"name": "r²SCAN+rVV10", "program": "dft"}, "notes": ["A learned potential took the relaxation's first steps, and DFT finished it. No distortion of lower symmetry was looked for, except any that an order of spins or orbitals brings, so the crystal may be unstable against one.", "The values with spin–orbit coupling rest on a further run, with no atom moved. All the others leave it out.", "The hull is built from a list of measured and predicted phases of these elements, in the same method. Most of those were relaxed by a learned potential and then loosely by DFT, which in a few left the potential's cell as it was.", "In our tests the cohesive energies of 22 transition metals missed by 0.4 eV per atom on average, and a compound carries its elements' errors in proportion.", "Without spin–orbit coupling, which lowers free atoms of Tl, Pb, Bi and Po, the cohesive energy is too high.", "The states at the Fermi level are averaged over about 0.1 eV.", "A label such as Ca1 counts that element's sites, in the structure's order.", "Our list of phases has no other structure of this formula, so none was compared."], "values": {"formation_energy_eV_per_atom": -0.757, "energy_above_hull_meV_per_atom": 10, "cohesive_energy_eV_per_atom": 3.95, "band_gap_eV": 0.0, "states_at_fermi_level_per_eV_per_atom": 0.25, "unenhanced_sommerfeld_coefficient_mJ_per_K2_per_mol_of_atoms": 0.59, "density_g_per_cm3": 7.98, "volume_Å3_per_atom": 29.63, "magnetic_order": "none", "formation_energy_with_spin_orbit_eV_per_atom": -0.764, "band_gap_with_spin_orbit_eV": 0.0, "states_at_fermi_level_with_spin_orbit_per_eV_per_atom": 0.24, "dimensions_of_bonding": 3, "is_polar": false, "nearest_neighbours_Å": {"Hf–Bi": 2.98, "Sc–Bi": 3.0, "Ca–Bi": 3.19}, "neighbours": {"Ca1": "6 Bi (4 at 3.21 and 2 at 3.22 Å) [octahedron, angles 84 to 96°]", "Ca2": "6 Bi (2 at 3.19 and 4 at 3.20 Å) [octahedron, angles 84 to 96°]", "Sc": "6 Bi at 3.00 Å [octahedron]", "Hf": "6 Bi (2 at 2.98 and 4 at 2.99 Å) [octahedron]", "Bi1": "1 Hf at 2.98 Å, 2 Sc at 3.00 Å and 3 Ca (2 at 3.20 and 1 at 3.22 Å)", "Bi2": "2 Hf at 2.99 Å, 1 Sc at 3.00 Å and 3 Ca (1 at 3.19 and 2 at 3.21 Å)"}, "lowest_mixture_of_other_formulas": [{"formula": "CaHfBi2", "space_group": "R-3m", "share_of_atoms": 0.5, "formation_energy_eV_per_atom": -0.634, "structure_is_by_analogy": true}, {"formula": "ScBi", "space_group": "P6_3/mmc", "share_of_atoms": 0.25, "formation_energy_eV_per_atom": -0.864, "structure_is_from": "our own calculations"}, {"formula": "Ca11Bi10", "space_group": "I4/mmm", "share_of_atoms": 0.219, "formation_energy_eV_per_atom": -0.98, "structure_is_from": "the Materials Project"}, {"formula": "CaBi2", "space_group": "Cmcm", "share_of_atoms": 0.031, "formation_energy_eV_per_atom": -0.641, "structure_is_from": "the Materials Project"}], "energy_above_that_mixture_meV_per_atom": 10}, "structure": {"cell": {"a": 7.441, "b": 4.295, "c": 7.818, "beta": 108.43}, "sites": [["Ca", "1a", 0, 0, 0], ["Ca", "1e", 0.5, 0.5, 0], ["Sc", "1f", 0, 0.5, 0.5], ["Hf", "1g", 0.5, 0, 0.5], ["Bi", "2m", 0.2444, 0, 0.7263], ["Bi", "2n", 0.2601, 0.5, 0.2742]], "relaxed_in": "r²SCAN+rVV10", "before_relaxation": {"source": "a calculated one from the Alexandria database", "space_group": "P2/m", "cell": {"a": 7.505, "b": 4.321, "c": 7.932, "beta": 108.24}, "sites": [["Ca", "1a", 0, 0, 0], ["Ca", "1e", 0.5, 0.5, 0], ["Sc", "1f", 0, 0.5, 0.5], ["Hf", "1g", 0.5, 0, 0.5], ["Bi", "2m", 0.2442, 0, 0.7255], ["Bi", "2n", 0.2606, 0.5, 0.275]]}}, "notes_on_the_results": {"notes": ["The formation energy is relative to fcc Ca, hcp Sc (ferromagnetic in r²SCAN+rVV10, unlike the real metal; the moments lower that metal by about 40 meV per Sc atom), hcp Hf and rhombohedral Bi.", "No moments survive from a start with parallel spins."], "on_the_method": {"known_error": "On compounds with a large volume per atom in our tests, it missed measured formation enthalpies by 0.06 eV per atom and volumes by 1.7% on average. Its competing phases and elements may have used any of our builds. Put on one zero, their energies agreed within 0.13 meV per atom in nine of ten, but about one magnetic run in fifty ended in another state."}}, "run_times": {"relaxation_and_ground_state": ["The learned potential PET-MAD, first guess at the structure, which DFT may not use (8 atoms): 15 s on 4 vCPUs (AMD EPYC).", "r²SCAN+rVV10 single point, 2 runs (8 atoms): 13 s (36 k-points, spin-polarised) and 15 s (140 k-points, light settings) on 4 vCPUs (AMD EPYC).", "r²SCAN+rVV10 single point, 2 runs (8 atoms): 10 s (140 k-points, spin-polarised, light settings) and 14 s (384 k-points) on 16 vCPUs (AMD EPYC).", "r²SCAN+rVV10 relaxation (8 atoms, 168 k-points, 4 steps): 12 s on 16 vCPUs (AMD EPYC).", "r²SCAN+rVV10 single point with band energies (8 atoms, 200 k-points, bands at 281 k-points): 16 s on 16 vCPUs (AMD EPYC).", "r²SCAN+rVV10 single point with density of states (8 atoms, 80 k-points, 640-point k-mesh for the density of states): 9 s on 16 vCPUs (AMD EPYC).", "r²SCAN+rVV10+SOC single point with density of states (8 atoms, 80 k-points, 640-point k-mesh for the density of states): 48 s on 16 vCPUs (AMD EPYC).", "Together these used 32 vCPU-minutes."]}}